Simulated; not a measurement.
{"formula": "K2DyHoO4", "space_group": "P2/m", "property": "band gap", "method": {"name": "HSE06, without phonons or spin–orbit coupling", "program": "our DFT code", "known_error": "In our tests on crystals other than halides to which it gave 4 to 6 eV, HSE06 missed 14 measured band gaps by 0.4 eV on average, nearly always too narrow, and 28 edges of absorption by as much, either way."}, "notes": ["Real 4f levels can lie within the gap, and absorb light below it.", "Coordinates of k are in the reciprocal axes of the conventional cell.", "The remaining notes are on the crystal's structure and ground state.", "Dy and Ho are calculated as trivalent, with their 4f electrons held in the core, so those moments and levels are left out. Their PAW files are pslibrary's, regenerated with an added f projector that was set by agreement with VASP."], "structure": {"cell": {"a": 5.96, "b": 3.441, "c": 6.502, "beta": 107.79}, "sites": [["K", "1a", 0, 0, 0], ["K", "1e", 0.5, 0.5, 0], ["Dy", "1f", 0, 0.5, 0.5], ["Ho", "1g", 0.5, 0, 0.5], ["O", "2m", 0.23, 0, 0.686], ["O", "2n", 0.2728, 0.5, 0.3144]], "relaxed_in": "r²SCAN", "starting_structure": "a calculated one from the Alexandria database"}, "values": {"band_gap_eV": 5.55, "gap_type": "direct", "valence_top_at": "Γ", "conduction_bottom_at": "Γ", "least_direct_gap_eV": 5.55}, "ground_state": {"method": "r²SCAN", "program": "our DFT code", "energy_above_hull_meV_per_atom": 0, "band_gap_eV": 4.5, "magnetic_order_without_4f_moments": "none"}, "notes_on_the_results": {"notes": ["The conduction bands are as low at the zone-boundary point k = (0.5, 0.5, −0.5), to within 0.01 eV."]}, "run_times": {"this_property": ["Our DFT code, HSE06 single point with band energies (8 atoms, 48 k-points, bands at 5 k-points): 54 s on 16 vCPUs (Intel Xeon)."]}}